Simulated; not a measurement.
{"material": "amorphous SiO₂/largely crystalline HfO₂ with an oxide layer of 50% Ba and 50% Ca", "family": "dipole layers between amorphous silica and largely crystalline hafnia", "design": {"dopant": "Ca", "codopant": "Ba", "share": 50}, "added_cations_1e14_per_cm2": {"Ba": 3.63, "Ca": 3.63}, "method": "Learned potentials made this structure. NEP89 quenched the two films, and PET-MAD relaxed them, and then, with every mass set to 25 u, melted the middle of the stack at 5000 K, held it at 3200 K for 4.5 ps, cooled it to 1400 K in 9 ps and then to 100 K, and relaxed it. r²SCAN at 500 eV (PAW, Γ point, dipole correction) then relaxed it for up to 12 steps, towards 0.12 eV/Å. Atoms tagged 0 stayed where the potentials put them, and those tagged 2 moved as one body. The undoped stacks' and crystalline oxides' values were calculated beforehand in the DFT code, with the same PAW files. A threshold shift is the vacuum step of a blank, which is the same stack with a layer of HfO₂, less this stack's.", "check_against_measurements": "This method missed its check: for six elements, differences between mean shifts were 0.32 V off, where 0.25 was allowed and predicting no change gives 0.44. That supports a large change's direction, and not its size. The other quantities are unchecked. No measured shift was compared for Ba. No measured shift was compared for Ca.", "limits": "There is no silicon channel, gate metal or fixed charge, and the layer was put at the interface by hand. The potentials have no explicit long-range electrostatics. PET-MAD's energies favour large dipoles more than r²SCAN's do, so it probably exaggerates differences between layers. The slab's free faces can set its gap. The melt's height is fixed by an assumed volume for each oxide, which the added thickness mostly repeats.", "note": "This is one small glass. Its step scatters from glass to glass by 0.6 to 1.2 V, depending on the layer, so only the mean of many is a prediction. A state's shares are as the DFT code divides it among the atoms, and another division would give other shares.", "zero_of_the_shifts": "The blank only adds HfO₂ to HfO₂, which should shift nothing, yet its vacuum step lies 0.26 ± 0.05 V from that of the stack with no layer, for an unknown cause. So the zero of these shifts is unsure by about that much, and those from the blank were mostly more negative than the measured ones.", "threshold_shift_of_all_cells_V": {"mean": -1.093, "standard_error": 0.077, "cells": 128, "mean_from_the_stack_with_no_layer": -0.828}, "r2SCAN": {"vacuum_step_hafnia_less_silica_eV": -0.554, "slab_gap_eV": 4.297, "highest_filled_state_shares": {"Si": 0.0, "O": 0.95, "Hf": 0.05, "Ba": 0.0, "Ca": 0.0}, "lowest_empty_state_shares": {"Si": 0.08, "O": 0.63, "Hf": 0.06, "Ba": 0.12, "Ca": 0.1}, "threshold_shift_V": -1.224, "largest_force_left_eV_per_angstrom": 0.702, "dopants": {"Ba": {"effective_coordination_number": 5.89, "oxygen_bond_angstrom": 2.75, "share_of_its_oxygens_on_Si": 0.6, "share_of_its_oxygens_on_Hf": 0.4}, "Ca": {"effective_coordination_number": 4.9, "oxygen_bond_angstrom": 2.359, "share_of_its_oxygens_on_Si": 0.68, "share_of_its_oxygens_on_Hf": 0.42}}, "Si_O_Si_bridges": 42, "oxygens_on_one_Si": 13, "O_O_bonds": 0}, "structure_from_the_learned_potentials": {"cell_angstrom": [10.5, 10.5, 29.0], "elements": "Si O O Si O O O O O O O O O O Si O O O O Si O Si O Si O O O Si O O Si O Si Si O O O O O Si O O Si Si Si Si Si O O O O O O Si Si O O O Si Si Si Si O O O O O O Si Si O O O O O Hf O O Hf Hf O O O Hf Hf O Hf O Hf O O Hf O O O O O O O O O O Hf Hf O Hf O Hf Hf Hf O O Hf O O O O O O O O Hf O O O O O O Hf O O Hf O Hf Hf O Hf O Hf Hf Hf O O O O Ba Ca O Ba Ca Ba O O O Ba Ca Ca O O O", "tags": "0110000011001011011111110101001001100110111010111110011011000011000001101222211212122212221112222212212111211111211122111211212112221111222121221111111111111111", "positions_angstrom": [[5.218, 5.362, 7.895], [0.746, 6.031, 11.621], [7.892, 3.903, 9.225], [4.324, 3.213, 6.006], [1.137, 1.319, 5.821], [6.629, 0.207, 6.024], [0.399, 10.289, 7.976], [4.559, 6.758, 7.336], [2.068, 4.005, 12.56], [2.381, 4.637, 9.949], [2.836, 3.386, 5.364], [2.194, 7.564, 6.552], [0.529, 8.013, 9.944], [7.838, 1.337, 8.141], [1.536, 3.403, 9.236], [9.184, 6.107, 9.906], [4.456, 1.588, 6.134], [9.642, 1.315, 10.244], [8.27, 5.354, 14.075], [0.666, 1.163, 10.963], [5.535, 5.22, 9.471], [4.717, 9.576, 9.316], [4.482, 0.204, 10.564], [6.651, 1.795, 13.835], [0.028, 6.51, 5.403], [0.415, 1.744, 12.45], [10.154, 7.907, 7.557], [10.147, 7.009, 10.894], [5.563, 3.87, 5.13], [4.366, 4.037, 7.428], [4.492, 1.629, 16.046], [4.326, 9.26, 6.183], [7.028, 4.199, 5.831], [9.229, 4.786, 8.949], [9.183, 7.681, 11.971], [3.38, 8.829, 8.548], [7.637, 2.713, 6.04], [5.629, 8.445, 9.943], [6.581, 3.357, 13.398], [1.472, 2.885, 6.1], [5.691, 5.95, 13.22], [8.914, 9.508, 9.303], [4.193, 6.591, 13.426], [0.607, 7.782, 6.233], [2.197, 5.165, 11.528], [0.201, 0.11, 6.354], [8.408, 0.559, 9.482], [3.3, 6.333, 12.01], [3.74, 2.956, 15.482], [8.191, 1.423, 13.927], [5.763, 1.07, 12.639], [1.792, 2.91, 7.692], [9.182, 0.542, 6.043], [6.73, 4.883, 13.96], [6.562, 4.139, 10.193], [9.522, 5.233, 7.453], [5.805, 2.709, 10.473], [1.711, 2.069, 10.113], [10.381, 8.952, 8.789], [7.81, 1.194, 6.539], [5.103, 0.162, 6.576], [3.623, 8.076, 7.122], [10.482, 3.885, 9.44], [7.177, 0.494, 10.539], [5.194, 0.178, 8.183], [0.514, 9.245, 5.519], [6.644, 5.122, 7.126], [0.252, 3.848, 5.627], [9.777, 5.136, 5.866], [5.766, 1.157, 11.014], [4.799, 1.821, 17.591], [8.309, 4.967, 5.144], [7.047, 9.595, 20.266], [5.226, 8.457, 22.046], [5.227, 5.738, 21.861], [1.729, 6.993, 23.443], [1.728, 5.739, 21.861], [0.308, 8.373, 16.511], [8.721, 5.268, 19.599], [5.224, 1.737, 23.435], [5.264, 9.83, 18.102], [3.474, 0.444, 23.799], [3.239, 1.927, 19.678], [6.975, 9.575, 22.332], [10.476, 4.33, 22.349], [1.723, 3.212, 22.053], [3.004, 4.675, 16.167], [6.972, 2.884, 23.869], [8.722, 1.737, 23.437], [8.725, 3.216, 22.056], [8.685, 9.477, 18.284], [1.782, 9.667, 15.796], [4.456, 8.177, 13.461], [6.974, 8.139, 23.865], [1.719, 0.489, 21.848], [8.729, 5.744, 21.867], [8.722, 0.49, 21.848], [1.727, 8.459, 22.045], [1.929, 7.556, 19.187], [10.473, 2.884, 23.87], [5.224, 0.486, 21.847], [1.735, 10.033, 18.105], [3.475, 4.327, 22.342], [1.665, 0.788, 19.753], [0.001, 4.419, 20.194], [5.261, 5.602, 19.745], [3.477, 8.141, 23.864], [1.588, 5.618, 19.638], [5.046, 0.984, 19.409], [8.648, 0.5, 19.746], [4.937, 7.534, 19.306], [3.442, 4.874, 20.205], [5.226, 6.991, 23.444], [7.031, 1.544, 19.362], [3.311, 8.387, 16.578], [10.321, 1.566, 19.12], [6.972, 0.443, 23.804], [3.479, 5.696, 23.816], [6.679, 7.694, 16.625], [10.054, 6.735, 19.13], [3.568, 0.372, 15.556], [3.476, 9.576, 22.328], [6.918, 4.466, 20.254], [2.009, 5.008, 17.831], [6.976, 5.696, 23.822], [1.264, 4.153, 15.398], [8.726, 8.462, 22.054], [0.025, 9.723, 20.223], [6.797, 8.552, 18.572], [5.226, 3.211, 22.05], [10.484, 5.697, 23.825], [1.722, 1.737, 23.436], [8.433, 4.685, 17.675], [3.47, 8.669, 18.53], [6.81, 5.714, 16.989], [5.086, 5.161, 17.787], [10.477, 9.578, 22.33], [10.471, 0.442, 23.805], [8.728, 6.994, 23.45], [0.099, 8.539, 18.495], [6.975, 4.33, 22.347], [3.465, 9.944, 20.146], [3.473, 2.885, 23.865], [10.48, 8.14, 23.863], [5.902, 1.36, 15.22], [9.781, 10.055, 13.312], [1.957, 2.353, 14.054], [1.538, 8.824, 14.003], [0.195, 6.519, 14.669], [5.12, 9.075, 15.488], [9.877, 2.573, 16.71], [6.12, 4.755, 15.444], [7.167, 4.916, 11.427], [1.145, 10.168, 11.15], [9.291, 3.654, 12.314], [2.751, 8.923, 12.055], [6.909, 7.166, 11.274], [7.241, 6.631, 19.012], [0.726, 0.805, 15.365], [3.398, 6.005, 14.711]]}, "structure_after_r2SCAN": {"cell_angstrom": [10.5, 10.5, 29.0], "elements": "Si O O Si O O O O O O O O O O Si O O O O Si O Si O Si O O O Si O O Si O Si Si O O O O O Si O O Si Si Si Si Si O O O O O O Si Si O O O Si Si Si Si O O O O O O Si Si O O O O O Hf O O Hf Hf O O O Hf Hf O Hf O Hf O O Hf O O O O O O O O O O Hf Hf O Hf O Hf Hf Hf O O Hf O O O O O O O O Hf O O O O O O Hf O O Hf O Hf Hf O Hf O Hf Hf Hf O O O O Ba Ca O Ba Ca Ba O O O Ba Ca Ca O O O", "tags": "0110000011001011011111110101001001100110111010111110011011000011000001101222211212122212221112222212212111211111211122111211212112221111222121221111111111111111", "positions_angstrom": [[5.218, 5.362, 7.895], [0.298, 5.83, 11.594], [7.726, 3.782, 9.198], [4.324, 3.213, 6.006], [1.137, 1.319, 5.821], [6.629, 0.207, 6.024], [0.399, 10.289, 7.976], [4.559, 6.758, 7.336], [1.539, 3.8, 12.394], [2.129, 4.58, 9.893], [2.836, 3.386, 5.364], [2.194, 7.564, 6.552], [0.333, 7.666, 9.837], [7.838, 1.337, 8.141], [1.353, 3.312, 9.199], [8.81, 5.981, 9.852], [4.456, 1.588, 6.134], [9.428, 1.275, 10.258], [8.004, 5.169, 13.731], [0.49, 0.882, 10.69], [5.518, 5.193, 9.483], [4.705, 9.546, 9.277], [4.373, 0.093, 10.533], [6.322, 1.823, 13.812], [0.028, 6.51, 5.403], [0.476, 1.056, 12.29], [10.154, 7.907, 7.557], [9.818, 6.884, 10.799], [5.563, 3.87, 5.13], [4.366, 4.037, 7.428], [4.055, 1.606, 15.832], [4.326, 9.26, 6.183], [7.028, 4.199, 5.831], [9.046, 4.688, 8.883], [8.873, 7.651, 11.828], [3.38, 8.829, 8.548], [7.637, 2.713, 6.04], [5.661, 8.401, 9.768], [5.886, 3.278, 13.293], [1.472, 2.885, 6.1], [5.354, 5.981, 12.769], [8.82, 9.442, 9.177], [3.851, 6.55, 13.167], [0.607, 7.782, 6.233], [1.784, 5.04, 11.448], [0.201, 0.11, 6.354], [8.281, 0.448, 9.428], [2.851, 6.238, 11.847], [3.487, 2.998, 15.217], [7.92, 1.742, 14.017], [5.737, 0.865, 12.587], [1.792, 2.91, 7.692], [9.182, 0.542, 6.043], [6.432, 4.84, 13.458], [6.42, 3.975, 10.188], [9.522, 5.233, 7.453], [5.621, 2.574, 10.408], [1.516, 1.947, 10.026], [10.381, 8.952, 8.789], [7.81, 1.194, 6.539], [5.103, 0.162, 6.576], [3.623, 8.076, 7.122], [10.279, 3.758, 9.382], [7.044, 0.378, 10.467], [5.194, 0.178, 8.183], [0.514, 9.245, 5.519], [6.644, 5.122, 7.126], [0.252, 3.848, 5.627], [9.777, 5.136, 5.866], [5.648, 1.03, 10.976], [4.25, 1.813, 17.383], [8.309, 4.967, 5.144], [6.334, 9.626, 19.944], [4.548, 8.453, 21.717], [4.549, 5.734, 21.532], [1.051, 6.989, 23.114], [1.05, 5.735, 21.532], [-0.347, 8.419, 16.183], [8.06, 5.269, 19.283], [4.546, 1.733, 23.106], [4.594, 9.799, 17.813], [2.796, 0.44, 23.47], [2.614, 1.88, 19.388], [6.297, 9.571, 22.003], [9.798, 4.326, 22.02], [1.045, 3.208, 21.724], [2.645, 4.667, 15.953], [6.294, 2.881, 23.54], [8.044, 1.734, 23.108], [8.047, 3.212, 21.727], [8.018, 9.466, 17.99], [1.202, 9.641, 15.542], [3.957, 8.154, 13.19], [6.297, 8.135, 23.536], [1.041, 0.485, 21.519], [8.052, 5.74, 21.539], [8.044, 0.486, 21.52], [1.05, 8.456, 21.716], [1.245, 7.585, 18.918], [9.795, 2.88, 23.542], [4.546, 0.483, 21.518], [1.11, 10.012, 17.786], [2.797, 4.323, 22.013], [1.029, 0.779, 19.438], [-0.659, 4.422, 19.851], [4.577, 5.54, 19.401], [2.799, 8.137, 23.535], [0.926, 5.635, 19.301], [4.439, 0.918, 19.195], [8.002, 0.515, 19.423], [4.258, 7.467, 18.978], [2.768, 4.848, 19.873], [4.548, 6.987, 23.115], [6.386, 1.571, 19.138], [2.698, 8.362, 16.276], [9.678, 1.555, 18.801], [6.294, 0.439, 23.475], [2.801, 5.692, 23.487], [6.087, 7.747, 16.335], [9.384, 6.738, 18.776], [3.03, 0.433, 15.286], [2.798, 9.572, 21.999], [6.248, 4.453, 19.92], [1.456, 5.153, 17.489], [6.298, 5.692, 23.493], [0.912, 4.008, 15.167], [8.049, 8.458, 21.725], [-0.644, 9.72, 19.899], [6.138, 8.538, 18.278], [4.548, 3.208, 21.721], [9.806, 5.693, 23.496], [1.044, 1.733, 23.107], [7.805, 4.698, 17.354], [2.813, 8.634, 18.248], [6.2, 5.752, 16.669], [4.415, 5.127, 17.366], [9.799, 9.574, 22.001], [9.793, 0.439, 23.476], [8.05, 6.99, 23.121], [-0.56, 8.545, 18.187], [6.297, 4.326, 22.018], [2.802, 9.904, 19.85], [2.795, 2.881, 23.536], [9.802, 8.136, 23.535], [5.511, 1.213, 15.114], [9.134, 10.009, 13.324], [1.685, 2.155, 13.951], [0.973, 8.794, 13.733], [-0.234, 6.392, 14.49], [4.526, 9.071, 15.222], [9.371, 2.663, 16.372], [5.794, 4.996, 14.972], [6.987, 4.612, 11.534], [0.773, 9.859, 10.266], [9.335, 3.382, 12.208], [2.133, 8.701, 11.814], [6.725, 6.973, 11.001], [6.569, 6.623, 18.723], [0.165, 0.783, 15.121], [3.093, 5.93, 14.462]]}, "run_times": ["melt and quench of 2 cells with the learned potential PET-MAD, 64 runs (160 atoms): 1,966 to 6,242 s each on 4 vCPUs (AMD EPYC, Intel Xeon).", "r²SCAN relaxation, 128 runs (160 atoms): 118 to 1,112 s each on 16 vCPUs (AMD EPYC, Intel Xeon).", "HSE06 single point, 4 runs (160 atoms): 519 to 1,405 s each on 16 vCPUs (AMD EPYC, Intel Xeon)."]}